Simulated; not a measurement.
{"step": "RhCp(CO)2* → Rh(CO)2* + (Cp)*", "covered_by": "CO*, 12 in the cell, or 7.6 a nm²", "abbreviations": {"Cp": "cyclopentadienyl, C5H5"}, "face": "Rh(111)", "about": "Part of a network of reactions for the thermal atomic layer deposition of Rh on itself. The slab was cut from the crystal at rev-vdW-DF2's lattice (a = 3.811 Å), and is 6.6 Å thick, with its lowest 50% of atoms held. In rev-vdW-DF2's tests of this slab with Cl, CO and an adatom, a finer k-mesh than the energies' moved an energy of adsorption by up to 0.01 eV (0.6%), a wider cell (where the site was the same) by 0.04 eV (2.1%), and more held layers by 0.06 eV (3.0%), where the percentages are of those energies' mean size. The clean slab has no moment in rev-vdW-DF2, but r²SCAN+rVV10 has a magnetic state that is 3 meV an atom lower, which isn't used.", "method": "Plane-wave PAW DFT in our DFT code. rev-vdW-DF2 made the structures and vibrations, from starts that learned potentials proposed, and r²SCAN+rVV10, optB88-vdW and RPBE are single points on those structures. optB88-vdW is close kin to rev-vdW-DF2, so their agreement shows little. RPBE has no dispersion, so it binds large fragments too weakly, to the slab and to each other. A star marks what is adsorbed. Energies are electronic, with no zero-point energy unless they say so. PET-MAD ran with D3 dispersion. The slab is Rh100, with its lowest 50 atoms held, in a cell of 1.57 nm² by 25 Å, with a dipole correction. Its k-mesh is 2×2 shifted for structures and 3×3 for energies, which are extrapolated from a Gaussian smearing of 0.2 eV. Each energy had a search for lower electronic states. rev-vdW-DF2's also tested for a magnet, and the other methods have spin only where it found one. In a bond or a structure the slab's atoms are marked (s) and the layer's (l), and z is from the slab's highest atom under the layer alone. Atoms count as bonded within 1.22 times the sum of their covalent radii plus 0.1 Å, and hollows of different stacking aren't told apart. Wavenumbers are with the slab held still, so by the reduced mass the stretch of a bond to one of its atoms is too low, by up to about half where that atom is much the lighter. The layer is held still too, so the stretch of a heavy atom's bond to one of its light atoms can be several times too low. The layer's copies are spectators, and whatever the equation names is added to them. Every structure has that same count, which stay whole on the slab but are arranged anew, and its energy is taken against the layer alone, as its own search arranged it, which needn't be the lowest way. What is added can squeeze the spectators into the rest of a small cell, which can cost more than on a wide face at this coverage. Only a metal atom that is added, bare or in a complex, may bond to spectators, and not if one of its ligands is their like. Any other bond to one counts as another species, and so as another step. Whether such a layer would form, or last at a process's temperature, isn't tested here. Each reactant and product is at its lowest found, in a cell of its own with the whole layer. But RhCp(CO)2* was sought by landing the free molecule, so a lower form may lie behind a barrier. A path may pass through such a form, and the values still count from the given one.", "the_layer_alone_in_rev-vdW-DF2": {"copies_by_their_bonds": {"C to 3 Rh": 9, "C to 1 Rh": 3}}, "search": "The learned potential PET-MAD began 32 scans, tried tops in 128 further arrangements of the spectators, and refined the lowest. DFT tried 1 of its lowest paths, and a lower one may exist. Moves between sites, of the spectators too, are taken to be faster than the step.", "known_errors": ["Against 15 barriers of small molecules on Ru, Rh, Ir and NiAl, derived from measurements (three are those of functionals that match molecular beams, one of them RPBE), the mean absolute error was 0.41 eV (46% of the mean size) in rev-vdW-DF2, 0.50 (55%) in r²SCAN+rVV10, 0.35 (39%) in optB88-vdW and 0.16 (18%) in RPBE. On average rev-vdW-DF2 put the 7 from the gas 0.56 eV (77%) too low, the 5 splittings on the surface 0.29 eV (31%) too low and the 3 recombinations 0.28 eV (22%) too high. In rev-vdW-DF2, 29 differences between them of over 0.2 eV (0.87 on average) were 58% off, and 86% had the right sign. So rev-vdW-DF2 missed our pass mark (0.2 eV and 25%, with differences under 50% off and 85% right in sign). RPBE met it. Trends between faces are barely tested. No measured case had a halogen, a precursor or a large ligand, or was on Mo or a silicide.", "In all 26 whole reactions that were checked against tabulated enthalpies (of metal halides, carbonyls and RuO₄), all four methods put the way from the gaseous precursor to the film too far uphill, by a mean 1.6 to 1.9 eV a molecule (47% to 57% of the mean size). Their spread doesn't show this error, and how it's shared among the steps is unknown.", "That check is of clean faces. Among spectators only two values were checked, water's binding among O on Ru and CO's barrier to burning among O on Rh (with 0.44 of a layer, against the measured 0.5), and the mean absolute error was 0.18 eV (20% of the mean size) in rev-vdW-DF2, 0.33 (37%) in r²SCAN+rVV10, 0.18 (21%) in optB88-vdW and 0.27 (30%) in RPBE. These are too few for a pass.", "A lower arrangement may exist. A fragment that is no step's reactant has seldom had such a start.", "Of 161 random states and tops on covered faces, a search twice as long from another seed found one lower by over 0.1 eV for 29 (18%), by 1.12 eV at most, and only a higher one for 25. It found one for 1 of the 2 that had none.", "In 14 random cases with no spin in the narrower cells, VASP's r²SCAN+rVV10 gave the saddles' heights over their two ends within 0.008 eV of this program's on average (1.0% of their mean size), and 0.04 eV at worst."], "outcome": "The top is a saddle that was converged on DFT's forces, with a negative curvature along its mode. DFT relaxations from its two sides gave the structures before and after it. Those could stop at 0.05 eV/Å, so either may be a shelf and no true minimum. It's the highest point of a path of several stages, not all of which DFT followed.", "top_above_the_reactants_eV": {"covered": {"rev-vdW-DF2": 1.47, "r²SCAN+rVV10": 1.37, "optB88-vdW": 1.61, "RPBE": 2.44, "range": "1.07 eV, 62% of their mean size (0.24 eV without RPBE)"}, "clean": {"rev-vdW-DF2": 0.44, "r²SCAN+rVV10": 0.42, "optB88-vdW": 0.44, "RPBE": 0.63}}, "top_above_the_free_molecule_eV": {"covered": {"rev-vdW-DF2": -1.33, "r²SCAN+rVV10": -2.04, "optB88-vdW": -1.3, "RPBE": 2.38, "range": "4.42 eV, 251% of their mean size (0.74 eV without RPBE)", "signs": "differ, but only by RPBE's"}, "clean": {"rev-vdW-DF2": -2.74, "r²SCAN+rVV10": -3.22, "optB88-vdW": -2.74, "RPBE": -0.79}}, "rise_of_the_top_from_the_clean_face_eV": {"rev-vdW-DF2": 1.4, "r²SCAN+rVV10": 1.18, "optB88-vdW": 1.44, "RPBE": 3.16, "range": "1.98 eV, 110% of their mean size (0.26 eV without RPBE)", "signs": "agree"}, "entrance": "PET-MAD pressed the molecule through the layer onto the slab and lifted it off in several ways, and DFT relaxed only the highest point of the lowest one or two, with the height of its centre held and springs that keep its bonds from stretching far, which can raise it. A point whose layer then moved by over 0.8 Å is passed over, so the easiest way in may be lower. It lay 4.7 Å from the slab, and at -0.64 eV against the free molecule in rev-vdW-DF2. So no clear barrier over the gas was seen, but the potential may hide one further in.", "rates": {"about": "By transition-state theory, at kT/h over the highest in free energy of the top and the two sides, with no tunnelling, diffusion or count of equivalent paths. Where two fragments meet, a constant is per site, and is to be multiplied by both coverages. The adsorbate's atoms vibrate harmonically on a rigid slab, with imaginary modes and those under 50 cm⁻¹ raised to that, which understates the entropy of what is loosely bound. They leave out the layer's own vibrations and the entropy of its arrangements. The products apart have no energy here, so no rise to them is counted.", "°C": [200, 300, 400], "forward": {"rev-vdW-DF2_zero_point_change_to_the_top_eV": -0.06, "rev-vdW-DF2_prefactor_over_the_top_at_300_°C_per_s": "1.8e+12", "log10_rate_constant_per_s": {"rev-vdW-DF2": [-2.7, -0.1, 1.8], "r²SCAN+rVV10": [-1.7, 0.7, 2.5], "optB88-vdW": [-4.2, -1.3, 0.7], "RPBE": [-13.1, -8.6, -5.5], "range": [11.4, 9.3, 8.0], "range_without_RPBE": [2.5, 2.0, 1.8]}}, "from_the_gas": {"about": "Of an ideal gas that is trapped at every collision, and then either leaves or takes this step, on 15 sites a nm². It assumes a free way to where the path begins, which may be a ready hole in the layer, so the real chance may be orders of magnitude lower.", "collisions_per_site_and_s_at_10_Pa": [5400.0, 4900.0, 4500.0], "log10_chance_per_collision_if_the_way_in_is_free": {"rev-vdW-DF2": [0.0, 0.0, 0.0], "r²SCAN+rVV10": [0.0, 0.0, 0.0], "optB88-vdW": [0.0, 0.0, 0.0], "RPBE": [-32.2, -27.7, -24.5], "range": [32.2, 27.7, 24.5], "range_without_RPBE": [0.0, 0.0, 0.0]}}}, "in_rev-vdW-DF2": {"apart": {"RhCp(CO)2*": "Rh to 3 Rh; C to 1 Rh (×2)"}, "along_the_path": {"before": {"eV_against_the_top_on_the_structures_mesh": -0.61, "parting_Rh1–C8_Å": 2.18, "bonded": "Rh to 3 Rh; C to 1 Rh (×4); C to 2 Rh"}, "top": {"eV_against_the_top_on_the_structures_mesh": 0.0, "parting_Rh1–C8_Å": 2.75, "bonded": "Rh to 3 Rh; C to 1 Rh (×5)"}, "after": {"eV_against_the_top_on_the_structures_mesh": -0.47, "parting_Rh1–C8_Å": 3.14, "bonded": "Rh to 3 Rh; C to 1 Rh (×7)"}}, "at_the_top": {"bonds_to_the_slab_Å": {"Rh1–Rh(s)": [2.48, 2.74, 2.75], "C2–Rh(s)": [2.22], "C4–Rh(s)": [2.18], "C6–Rh(s)": [2.22], "C12–Rh(s)": [1.98], "C14–Rh(s)": [1.98]}, "own_bonds_Å": {"C2–C4": 1.47, "C4–C6": 1.47, "C6–C8": 1.44, "C2–C10": 1.44, "C8–C10": 1.42, "Rh1–C12": 1.98, "C12–O13": 1.17, "Rh1–C14": 1.98, "C14–O15": 1.17}, "bader_charge_e": 0.02, "bader_charges_e": {"Rh1": 0.32, "C2": -0.08, "C4": -0.1, "C6": -0.08, "C8": -0.08, "C10": -0.08, "C12": 0.86, "O13": -1.03, "C14": 0.86, "O15": -1.03}, "work_function_eV": {"the_layer_alone": 6.87, "with_it": 6.37}, "wavenumbers_cm-1": "171i 36 73 94 134 142 165 172 213 219 224 274 298 353 355 413 421 452 497 528 537 725 754 779 793 795 862 886 973 977 1043 1052 1063 1236 1270 1306 1351 1372 1832 1846 3017 3017 3033 3176 3177", "to_the_nearest_spectators_Å": ["H3–C(l) 2.32", "H7–C(l) 2.32", "O15–O(l) 2.76"], "structure_Å": "Rh1 0.00 0.00 1.99; C2 -2.79 2.96 2.10; H3 -2.68 3.98 2.45; C4 -4.13 2.39 1.93; H5 -4.98 2.88 2.42; C6 -3.96 0.94 2.10; H7 -4.79 0.33 2.45; C8 -2.61 0.69 2.51; H9 -2.28 -0.27 2.94; C10 -1.90 1.92 2.51; H11 -0.91 2.11 2.94; C12 1.89 0.60 1.99; O13 2.52 0.85 2.95; C14 0.42 -1.94 1.99; O15 0.52 -2.61 2.95; Rh(s) -0.90 0.52 -0.26; Rh(s) 0.46 -1.84 0.01; Rh(s) 1.83 0.53 0.01; Rh(s) -2.20 2.83 -0.03; Rh(s) -4.87 2.81 -0.07; Rh(s) -3.55 0.49 -0.04; C(l) -0.88 5.30 1.80; C(l) -5.03 -1.89 1.80; O(l) 3.10 -3.52 2.53"}}, "notes": ["On the clean face, the reactants are still whole on both sides of the saddle, so it only changes how they're bound. ", "The two faces' tops are bound in unlike ways, so their difference includes a change of path."], "doubts": ["Some of these results are doubtful; see the notes after them."], "notes_on_the_results": {"doubts": ["On PET-MAD 7 of 64 starts of RhCp(CO)2* on the clean face broke up, so it may split as it lands. Its state is only the lowest that stayed whole."]}, "run_times": ["a search for a fragment's layers with the learned potential PET-MAD (162 atoms): 3,281 s on 16 vCPUs (AMD EPYC).", "anneals by molecular dynamics, and relaxations with a learned potential, and not DFT (124 atoms): 139 s on one shared H100.", "relaxations with a learned potential, and not DFT (124 atoms): 2 s on one shared H100.", "rev-vdW-DF2 relaxation of a slab in our DFT code, 4 runs (124 atoms): 182 to 451 s each on 16 vCPUs (AMD EPYC, Intel Xeon).", "rev-vdW-DF2 single point on a slab in our DFT code, with a search for lower electronic states, 3 runs (124 to 139 atoms): 210 to 1,522 s each on 16 vCPUs (AMD EPYC, Intel Xeon).", "a search for a fragment's poses with the learned potential PET-MAD (115 atoms): 945 s on 16 vCPUs (AMD EPYC).", "a search for a step's saddles with the learned potential PET-MAD, 2 runs (115 to 139 atoms): 5,170 to 6,410 s each on 16 vCPUs (AMD EPYC, Intel Xeon).", "a search for a fragment's poses among spectators with the learned potential PET-MAD (139 atoms): 2,139 s on 16 vCPUs (AMD EPYC).", "rev-vdW-DF2 search for a saddle and its ends in our DFT code, with the learned potential PET-MAD choosing the steps (139 atoms): 936 s on 16 vCPUs (AMD EPYC).", "r²SCAN+rVV10 single point on a slab in our DFT code, with a search for lower electronic states, 2 runs (124 to 139 atoms): 574 to 575 s each on 16 vCPUs (AMD EPYC).", "optB88-vdW single point on a slab in our DFT code, with a search for lower electronic states, 2 runs (124 to 139 atoms): 159 to 226 s each on 16 vCPUs (AMD EPYC).", "RPBE single point on a slab in our DFT code, with a search for lower electronic states, 2 runs (124 to 139 atoms): 93 to 157 s each on 16 vCPUs (AMD EPYC).", "rev-vdW-DF2 force constants of an adsorbate by finite differences in our DFT code, 3 runs (139 atoms): 1,116 to 1,536 s each on 16 vCPUs (AMD EPYC)."]}